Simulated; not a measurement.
{"formula": "NdPtGa", "space_group": "Pnma", "property": "surface energy and work function", "of": {"face": "(1 0 1)", "termination": "NdPt, with Nd at 0.16 Å beneath it as cut"}, "method": {"name": "r²SCAN on a slab", "program": "our DFT code", "known_error": "In our r²SCAN tests, work functions were 0.2 eV too low on average and up to 0.7 (37 faces of 16 crystals), and five elements' mean surface energies within 21% of measurement; compounds' are untested."}, "notes": ["The surface stress is rough: in our test on one face of a metal, it went from 0.8 to 1.9 N/m with the mesh and the thickness.", "The cut breaks 12.7 Nd–Ga (3.28 to 3.31 Å), 12.7 Nd–Nd (3.68 to 3.80 Å), 12.7 Nd–Pt (2.98 to 3.22 Å) and 4.2 Pt–Ga (2.66 Å) bonds per nm², for the two new faces together.", "The slab is bare and stoichiometric. A learned potential (PET-OMat) chose its cut and starting positions, from which r²SCAN relaxed it. A reconstruction may have been missed, and no other thickness was tried.", "The values leave out spin–orbit coupling.", "The remaining notes are on the crystal's structure and ground state.", "Nd is calculated as trivalent, with its 4f electrons held in the core, so their moment and levels are left out. Its PAW file is pslibrary's, regenerated with an added f projector that was set by agreement with VASP.", "The ground state's values with spin–orbit coupling are our DFT code's without it, plus the changes that VASP finds in r²SCAN, since our DFT code can't add it with our PAW files that hold 4f electrons in the core."], "caution": "The crystal's structure or ground state is in some doubt; see the notes after the results.", "values": {"surface_energy_J_per_m2": 1.04, "work_function_eV": 2.9, "tensile_surface_stress_averaged_over_directions_N_per_m": 1.0, "outer_atoms_move_out_from_slab_middle_A": {"Pt": -0.43, "Nd": -0.12}}, "structure": {"cell": {"a": 7.179, "b": 4.482, "c": 7.735}, "sites": [["Nd", "4c", 0.0176, 0.25, 0.1973], ["Pt", "4c", 0.2856, 0.25, 0.9037], ["Ga", "4c", 0.1693, 0.25, 0.5767]], "relaxed_in": "r²SCAN", "starting_structure": "a calculated one from the Materials Project", "slab": {"atoms": 24, "thickness_A": 10.5, "surface_cell": {"a": 4.48, "b": 10.55, "gamma": 90.0}}}, "ground_state": {"method": "r²SCAN", "program": "our DFT code", "energy_above_hull_meV_per_atom": 0, "magnetic_order_without_4f_moments": "none"}, "notes_on_the_results": {"notes": ["The remaining notes are on the crystal's structure and ground state.", "Learned potentials relaxed some other structures of this formula and put them higher, and DFT didn't calculate them, so one may still be lower."]}, "run_times": {"this_property": ["The learned potential PET-OMat, first guess at the structure, which DFT may not use (12 atoms): 8 s on 4 vCPUs (AMD EPYC).", "The learned potential PET-OMat, screening and relaxations of candidate slabs, 3 runs (at most 112 atoms): from 45 s (1 face) to 4.4 min (13 faces) on 16 vCPUs (AMD EPYC), summing to 6.1 min.", "Our DFT code, r²SCAN relaxation in a fixed cell, 4 runs (24 atoms, cell with vacuum): from 27 s (45 k-points, 5 steps) to 51 s (36 k-points, 6 steps) on 16 vCPUs, summing to 2.7 min.", "Our DFT code, r²SCAN single point, 7 runs: from 21 s (12 atoms, 1,014 k-points) to 75 s (24 atoms, 104 k-points, cell with vacuum) on 16 vCPUs, summing to 4.6 min.", "Together these used 3.6 vCPU-hours.", "These runs were for 4 cuts of its faces together."]}}